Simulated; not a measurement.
{"formula": "LuAgSn", "space_group": "P6_3mc", "property": "plasma frequency and Fermi velocity", "method": {"name": "r²SCAN", "program": "The DFT code and BoltzTraP2 26.3.1", "known_error": "In our tests on 28 metals, its plasma frequencies missed the measured ones by 13% in the median and were mostly too high, most of all in the magnets Fe and FeSn, at 1.7 and 2.6 times the measured."}, "notes": ["BoltzTraP2 interpolated the bands from 308 irreducible k-points. The sums over the Fermi surface are at 300 K, without spin–orbit coupling. The plasma frequency is Drude's, unscreened. All electrons are taken to have one mean free path λ, which isn't calculated. Correlations that make electrons heavier are left out."], "structure": {"cell": {"a": 4.654, "c": 7.287}, "sites": [["Lu", "2a", 0, 0, 0], ["Ag", "2b", "1/3", "2/3", 0.178], ["Sn", "2b", "1/3", "2/3", 0.7788]], "relaxed_in": "r²SCAN", "starting_structure": "a calculated one from the Materials Project"}, "values": {"plasma_frequency_eV": 2.23, "rms_fermi_velocity_1e5_m_per_s": 5.88, "resistivity_times_mean_free_path_1e-16_ohm_m2": 61.6, "lowest_plasma_frequency_eV": 1.54, "highest_plasma_frequency_eV": 2.5, "resistivity_times_mean_free_path_along_best_axis_1e-16_ohm_m2": 50.2, "resistivity_times_mean_free_path_along_worst_axis_1e-16_ohm_m2": 113}, "ground_state": {"method": "r²SCAN", "program": "dft", "energy_above_hull_meV_per_atom": 0, "magnetic_order": "none"}, "notes_on_the_results": {"notes": ["The plasma frequency is 2.50 eV in the ab plane and 1.54 along c, with a root mean square of 2.23. On their own k-mesh, these sums have 0.13 states per eV and atom at the Fermi level.", "The resistivity times λ is 50.2 × 10⁻¹⁶ Ω m² in the ab plane and 113 along c, with a harmonic mean of 61.6."]}, "run_times": {"this_property": ["r²SCAN single point with band energies, 2 runs (6 atoms, 486 k-points): 21 s (bands at 56 k-points) and 29 s (bands at 120 k-points) on 4 vCPUs (AMD EPYC).", "r²SCAN single point with band energies, 3 runs (6 atoms, 486 k-points): from 11 s (bands at 308 k-points) to 16 s (bands at 320 k-points) on 16 vCPUs (AMD EPYC), summing to 43 s.", "BoltzTraP2, band interpolation and Boltzmann transport, 3 runs (6 atoms, 4 bands): from 4 s (56 irreducible k-points) to 5 s (308 irreducible k-points) on 4 vCPUs (AMD EPYC), summing to 13 s.", "Together these used 16 vCPU-minutes."]}}